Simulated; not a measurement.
{"material": "Ba₀.₅Sr₀.₅Hf₀.₅Sn₀.₅O₃/Sr₀.₅Pb₀.₅SnO₃ on Ba₀.₅Sr₀.₅Hf₀.₅Sn₀.₅O₃(001)", "family": "junctions of perovskite oxides", "design": {"substrate": "Ba0.5Sr0.5Hf0.5Sn0.5O3", "face": "001", "first": "Ba0.5Sr0.5Hf0.5Sn0.5O3", "second": "Sr0.5Pb0.5SnO3"}, "junction": "Ba₀.₅Sr₀.₅Hf₀.₅Sn₀.₅O₃/Sr₀.₅Pb₀.₅SnO₃ on Ba₀.₅Sr₀.₅Hf₀.₅Sn₀.₅O₃(001)", "structure": "perovskite", "substrate": "Ba₀.₅Sr₀.₅Hf₀.₅Sn₀.₅O₃", "face": "(001)", "method": {"program": "dft", "version": "0.2.0 for most permittivities and relaxations of superlattices", "settings": "PAW at 520 eV. Each layer is relaxed in r²SCAN as a strained bulk crystal. Its band edges are those of a dielectric-dependent hybrid, which is PBE0 with its share of exact exchange set once to the inverse of the layer's electronic permittivity in r²SCAN. r²SCAN adds the shifts from a finer k-mesh and from spin–orbit coupling. The potentials at the atoms of an r²SCAN superlattice line up the two layers, whose middles are held while the interfaces relax, and the barriers are the mean of its two interfaces'."}, "check_against_measurements": {"summary": "The barrier for holes was compared with five measured junctions (Schafranek et al., 2011; Treske et al., 2015; Baniecki et al., 2017; Kim et al., 2019; Hoffmann et al., 2026), which are too few for a verdict. Two of the five are photoemission values that their authors think 0.3 and 0.4 eV too small, and two more junctions were left out since laboratories disagree. Its mean error was 0.58 eV in a value, more than the measured values' mean size of 0.34 eV, and 0.43 eV in a change between two junctions, which beats predicting no change (0.73 eV) only through one of the five. Two barriers calculated as 1.1 eV were measured as 0.16 and 0.30 eV, and one calculated as −0.54 eV as 0.15 eV. HSE06, which hadn't been chosen beforehand, did better on the same five, with 0.37 eV in a value and 0.16 eV in a change. The barrier for electrons did worse than predicting no change, with a mean error of 1.2 eV on six junctions, whose values were derived from valence offsets and gaps, or from tunnelling fits that their authors call underestimates (Kim et al., 2017 and 2019; Cho et al., 2021). Alloys and the gaps are unchecked.", "properties": {"barrier for holes": {"bar": "missed, with too few cases, an error in a change of 0.43 eV, against a bar of 0.35 and 0.73 for predicting no change, and an error in a value of 0.58 eV, against a bar of 0.17", "least_change_taken_as_resolved": "0.75 eV"}}, "failed": {"barrier for electrons": "an error in a change of 0.83 eV, against a bar of 0.13 and 0.27 for predicting no change"}}, "warnings": "An alloy is one small ordered cell, the interfaces are undoped, and the atoms don't vibrate. Whether a layer could be grown, or would relax its strain, separate or take another structure, is untested. Each bulk layer keeps a centre of inversion, so a ferroelectric is calculated unpolarised. The superlattice's free planes can polarise. In five junctions with a titanate, barring their moves in the plane changed the r²SCAN line-up by up to 0.05 eV. Relaxed in the DFT code's r²SCAN, eleven alloys' lattice constants lay from 0.1% below to 0.8% above the interpolated ones, so an alloy's strains can be out by that much. Two B cations in equal amounts are in rock-salt order, whose gap may be far from a random alloy's. The layers share an AO plane at one interface and a BO₂ plane at the other, and the barriers are the mean of the two. Those planes leave no charge even where the cations' valences differ, so any electron gas is left out.", "definitions": "The barrier for electrons is the second layer's conduction edge less the first's, and that for holes is the first's valence edge less the second's. Of the four methods, the last is the result, and the only one that the check against measurements speaks of. The substrate only sets the lattice in the plane. Strain is positive under tension, against a lattice that in an alloy is interpolated linearly between calculated ones.", "barriers_from_the_first_layer_into_the_second_eV": {"r²SCAN": {"electrons": -2.277, "holes": -0.559}, "HSE06": {"electrons": -2.361, "holes": -0.756}, "dielectric-dependent hybrid": {"electrons": -2.478, "holes": -0.956}, "that hybrid with spin–orbit coupling": {"electrons": -2.493, "holes": -0.958}}, "calculated_alignment": "straddling (type I)", "layers": [{"material": "Ba₀.₅Sr₀.₅Hf₀.₅Sn₀.₅O₃", "is_an_ordered_model_of_an_alloy": true, "strains_along_the_cell_vectors_in_the_plane_percent": [0.0, 0.0], "principal_strains_in_the_plane_percent": [0.0, 0.0], "strain_along_the_growth_percent": 0.02, "mean_bonds_A": {"Hf–O": 2.072, "Sn–O": 2.061}, "mean_B_O_B_angles_degrees": {"in the plane": 170.6, "across the plane": 166.4}, "electronic_permittivity_r2scan": 4.07, "share_of_exact_exchange": 0.246, "orbitals_of_the_edges_r2scan": {"valence": {"O 2p": 0.996}, "conduction": {"O 2s": 0.28, "O 2p": 0.123, "Hf 5s": 0.006, "Hf 6s": 0.103, "Sn 5s": 0.252, "Ba 5s": 0.012, "Ba 6s": 0.11, "Sr 4s": 0.007, "Sr 5s": 0.106}}, "gap_eV": {"r²SCAN": 4.947, "HSE06": 5.908, "dielectric-dependent hybrid": 6.609, "that hybrid with spin–orbit coupling": 6.613}, "structure_before_relaxing_A": {"symbols": ["O", "O", "O", "O", "O", "O", "O", "O", "O", "O", "O", "O", "Hf", "Sn", "Sn", "Hf", "Ba", "Sr", "Ba", "Sr"], "cell": [[5.813, 0.0, 0.0], [0.0, 5.813, 0.0], [0.0, 0.0, 8.221]], "positions": [[1.307925, 1.598575, -0.205521], [4.214425, 1.307925, 0.205521], [1.598575, 4.505075, -0.205521], [4.505075, 4.214425, 0.205521], [0.290656, 0.0, 2.05525], [2.615844, 2.9065, 2.05525], [1.307925, 1.598575, 4.316021], [4.214425, 1.307925, 3.904979], [1.598575, 4.505075, 4.316021], [4.505075, 4.214425, 3.904979], [-0.290656, 0.0, 6.16575], [3.197156, 2.9065, 6.16575], [0.0, 0.0, 0.0], [2.9065, 2.9065, 0.0], [0.0, 0.0, 4.1105], [2.9065, 2.9065, 4.1105], [2.9065, 0.0, 2.05525], [0.0, 2.9065, 2.05525], [2.9065, 0.0, 6.16575], [0.0, 2.9065, 6.16575]]}, "structure_after_relaxing_A": {"symbols": ["O", "O", "O", "O", "O", "O", "O", "O", "O", "O", "O", "O", "Hf", "Sn", "Sn", "Hf", "Ba", "Sr", "Ba", "Sr"], "cell": [[5.813, 0.0, 0.0], [0.0, 5.813, 0.0], [0.000286, 0.000641, 8.222355]], "positions": [[1.367741, 1.548345, 7.985666], [4.306955, 1.40888, 0.003078], [1.506331, 4.404761, 8.219277], [4.445546, 4.265296, 0.236689], [0.14086, 0.200669, 2.061279], [2.700374, 2.771075, 2.049877], [1.357744, 1.540589, 4.347872], [4.314238, 1.399557, 4.105598], [1.499048, 4.414083, 4.116758], [4.455542, 4.273052, 3.874483], [5.672426, -0.200029, 6.161077], [3.112912, 3.042566, 6.172479], [-0.0, -0.0, 0.0], [2.9065, 2.9065, 0.0], [0.000143, 0.00032, 4.111178], [2.906643, 2.90682, 4.111178], [2.92547, -0.019143, 2.055467], [0.028342, 2.876463, 2.055454], [2.887816, 0.019784, 6.166889], [-0.028056, 2.937178, 6.166901]]}}, {"material": "Sr₀.₅Pb₀.₅SnO₃", "is_an_ordered_model_of_an_alloy": true, "strains_along_the_cell_vectors_in_the_plane_percent": [1.25, 1.25], "principal_strains_in_the_plane_percent": [1.25, 1.25], "strain_along_the_growth_percent": -1.14, "mean_bonds_A": {"Sn–O": 2.073}, "mean_B_O_B_angles_degrees": {"in the plane": 160.5, "across the plane": 156.8}, "electronic_permittivity_r2scan": 4.75, "share_of_exact_exchange": 0.21, "orbitals_of_the_edges_r2scan": {"valence": {"O 2p": 0.762, "Sn 5p": 0.007, "Pb 6s": 0.221}, "conduction": {"O 2s": 0.145, "O 2p": 0.267, "Sn 5s": 0.53, "Sr 5s": 0.016, "Pb 6s": 0.038}}, "gap_eV": {"r²SCAN": 2.112, "HSE06": 2.79, "dielectric-dependent hybrid": 3.175, "that hybrid with spin–orbit coupling": 3.162}, "structure_before_relaxing_A": {"symbols": ["O", "O", "O", "O", "O", "O", "O", "O", "O", "O", "O", "O", "Sn", "Sn", "Sn", "Sn", "Sr", "Pb", "Sr", "Pb"], "cell": [[5.813, 0.0, 0.0], [0.0, 5.813, 0.0], [0.0, 0.0, 8.058512]], "positions": [[1.307925, 1.598575, -0.201463], [4.214425, 1.307925, 0.201463], [1.598575, 4.505075, -0.201463], [4.505075, 4.214425, 0.201463], [0.29065, 0.0, 2.014628], [2.61585, 2.9065, 2.014628], [1.307925, 1.598575, 4.230719], [4.214425, 1.307925, 3.827793], [1.598575, 4.505075, 4.230719], [4.505075, 4.214425, 3.827793], [-0.29065, 0.0, 6.043884], [3.19715, 2.9065, 6.043884], [0.0, 0.0, 0.0], [2.9065, 2.9065, 0.0], [0.0, 0.0, 4.029256], [2.9065, 2.9065, 4.029256], [2.9065, 0.0, 2.014628], [0.0, 2.9065, 2.014628], [2.9065, 0.0, 6.043884], [0.0, 2.9065, 6.043884]]}, "structure_after_relaxing_A": {"symbols": ["O", "O", "O", "O", "O", "O", "O", "O", "O", "O", "O", "O", "Sn", "Sn", "Sn", "Sn", "Sr", "Pb", "Sr", "Pb"], "cell": [[5.813, 0.0, 0.0], [0.0, 5.813, 0.0], [0.0, 0.0, 8.026322]], "positions": [[1.357257, 1.548703, 7.702108], [4.220563, 1.318084, 0.298492], [1.592437, 4.494916, 7.72783], [4.455743, 4.264297, 0.324214], [0.418277, 0.045569, 2.00658], [2.508506, 2.970016, 2.00658], [1.357257, 1.548703, 4.337375], [4.220563, 1.318084, 3.714669], [1.592437, 4.494916, 4.311652], [4.455743, 4.264297, 3.688947], [5.394723, -0.045569, 6.019741], [3.304494, 2.842984, 6.019741], [0.0, -0.0, 0.0], [2.9065, 2.9065, 0.0], [0.0, -0.0, 4.013161], [2.9065, 2.9065, 4.013161], [2.92893, -0.114164, 2.00658], [-0.091308, 2.830706, 2.00658], [2.88407, 0.114164, 6.019741], [0.091308, 2.982294, 6.019741]]}}], "superlattice": {"thicknesses_A": {"Ba₀.₅Sr₀.₅Hf₀.₅Sn₀.₅O₃": 22.6, "Sr₀.₅Pb₀.₅SnO₃": 26.1}, "atoms_held": [1, 3, 6, 8, 11, 14, 17, 20, 23, 26, 29, 31, 34, 36, 39, 42, 45, 48, 51, 53, 56, 59, 63, 66, 70, 73, 76, 79, 82, 85, 89, 92, 95, 98, 102, 105, 108, 111, 115, 118], "structure_before_relaxing_A": {"symbols": ["O", "O", "O", "O", "O", "O", "O", "O", "O", "O", "O", "O", "O", "O", "O", "O", "O", "O", "O", "O", "O", "O", "O", "O", "O", "O", "O", "O", "O", "O", "O", "O", "O", "Hf", "Hf", "Hf", "Sn", "Sn", "Sn", "Sn", "Sn", "Hf", "Hf", "Hf", "Ba", "Ba", "Ba", "Sr", "Sr", "Sr", "Ba", "Ba", "Sr", "Sr", "Sr", "O", "O", "O", "O", "O", "O", "O", "O", "O", "O", "O", "O", "O", "O", "O", "O", "O", "O", "O", "O", "O", "O", "O", "O", "O", "O", "O", "O", "O", "O", "O", "O", "O", "O", "O", "O", "O", "O", "O", "Sn", "Sn", "Sn", "Sn", "Sn", "Sn", "Sn", "Sn", "Sn", "Sn", "Sn", "Sn", "Sn", "Sr", "Sr", "Sr", "Pb", "Pb", "Pb", "Sr", "Sr", "Sr", "Sr", "Pb", "Pb", "Pb"], "cell": [[5.813, 0.0, 0.0], [0.0, 5.813, 0.0], [0.000787, 0.001763, 48.697023]], "positions": [[1.368241, 1.549467, 48.460334], [1.367741, 1.548345, 7.985666], [1.368027, 1.548986, 16.208021], [4.307241, 1.409521, 8.225433], [4.307527, 1.410162, 16.447788], [1.506831, 4.405883, 48.693944], [1.506331, 4.404761, 8.219277], [1.506617, 4.405402, 16.441632], [4.445832, 4.265937, 8.459044], [4.446118, 4.266578, 16.681399], [0.14086, 0.200669, 2.061279], [0.141146, 0.20131, 10.283634], [0.141432, 0.201951, 18.505989], [2.700374, 2.771075, 2.049877], [2.70066, 2.771716, 10.272232], [2.700946, 2.772357, 18.494587], [1.357744, 1.540589, 4.347872], [1.35803, 1.54123, 12.570227], [1.358316, 1.541871, 20.792582], [4.314238, 1.399557, 4.105598], [4.314524, 1.400198, 12.327953], [4.31481, 1.400839, 20.550308], [1.499048, 4.414083, 4.116758], [1.499334, 4.414724, 12.339113], [1.49962, 4.415365, 20.561468], [4.455542, 4.273052, 3.874483], [4.455828, 4.273693, 12.096838], [4.456114, 4.274334, 20.319193], [5.672426, 5.612971, 6.161077], [5.672712, 5.613612, 14.383432], [3.112912, 3.042566, 6.172479], [3.113198, 3.043207, 14.394834], [3.113484, 3.043848, 22.617189], [-0.0, 0.0, -0.0], [0.000286, 0.000641, 8.222355], [0.000572, 0.001282, 16.44471], [2.906786, 2.907141, 8.222355], [2.907072, 2.907782, 16.44471], [0.000143, 0.00032, 4.111178], [0.000429, 0.000961, 12.333533], [0.000715, 0.001602, 20.555888], [2.906643, 2.90682, 4.111178], [2.906929, 2.907461, 12.333533], [2.907215, 2.908102, 20.555888], [2.92547, 5.793857, 2.055467], [2.925756, 5.794498, 10.277822], [2.926042, 5.795139, 18.500177], [0.028342, 2.876463, 2.055454], [0.028628, 2.877104, 10.277809], [0.028914, 2.877745, 18.500164], [2.887816, 0.019784, 6.166889], [2.888102, 0.020425, 14.389244], [5.784944, 2.937178, 6.166901], [5.78523, 2.937819, 14.389256], [5.785516, 2.93846, 22.611611], [1.358044, 1.550466, 24.293843], [1.358044, 1.550466, 32.320165], [1.358044, 1.550466, 40.346487], [4.22135, 1.319847, 24.916549], [4.22135, 1.319847, 32.942871], [4.22135, 1.319847, 40.969193], [4.220563, 1.318084, 0.298492], [1.593224, 4.496679, 24.319565], [1.593224, 4.496679, 32.345887], [1.593224, 4.496679, 40.372209], [4.45653, 4.26606, 24.942271], [4.45653, 4.26606, 32.968593], [4.45653, 4.26606, 40.994915], [4.455743, 4.264297, 0.324214], [0.419063, 0.047332, 26.624637], [0.419063, 0.047332, 34.650959], [0.419064, 0.047332, 42.677281], [2.509292, 2.971779, 26.624637], [2.509292, 2.971779, 34.650959], [2.509292, 2.971779, 42.677281], [1.358044, 1.550466, 28.955432], [1.358044, 1.550466, 36.981754], [1.358044, 1.550466, 45.008076], [4.22135, 1.319847, 28.332726], [4.22135, 1.319847, 36.359048], [4.22135, 1.319847, 44.38537], [1.593224, 4.496679, 28.929709], [1.593224, 4.496679, 36.956031], [1.593224, 4.496679, 44.982353], [4.45653, 4.26606, 28.307004], [4.45653, 4.26606, 36.333326], [4.45653, 4.26606, 44.359648], [5.39551, 5.769194, 22.611476], [5.39551, 5.769194, 30.637798], [5.39551, 5.769194, 38.66412], [5.39551, 5.769194, 46.690442], [3.30528, 2.844747, 30.637798], [3.30528, 2.844747, 38.66412], [3.305281, 2.844747, 46.690442], [0.000786, 0.001763, 24.618057], [0.000786, 0.001763, 32.644379], [0.000786, 0.001763, 40.670701], [2.907286, 2.908263, 24.618057], [2.907286, 2.908263, 32.644379], [2.907286, 2.908263, 40.670701], [2.9065, 2.9065, 0.0], [0.000786, 0.001763, 28.631218], [0.000786, 0.001763, 36.65754], [0.000786, 0.001763, 44.683862], [2.907286, 2.908263, 28.631218], [2.907286, 2.908263, 36.65754], [2.907286, 2.908263, 44.683862], [2.929716, 5.700599, 26.624637], [2.929716, 5.700599, 34.650959], [2.929716, 5.700599, 42.677281], [5.722478, 2.832469, 26.624637], [5.722478, 2.832469, 34.650959], [5.722478, 2.832469, 42.677281], [2.884856, 0.115927, 22.611476], [2.884856, 0.115927, 30.637798], [2.884856, 0.115927, 38.66412], [2.884856, 0.115927, 46.690442], [0.092094, 2.984057, 30.637798], [0.092094, 2.984057, 38.66412], [0.092094, 2.984057, 46.690442]]}, "structure_after_relaxing_A": {"symbols": ["O", "O", "O", "O", "O", "O", "O", "O", "O", "O", "O", "O", "O", "O", "O", "O", "O", "O", "O", "O", "O", "O", "O", "O", "O", "O", "O", "O", "O", "O", "O", "O", "O", "Hf", "Hf", "Hf", "Sn", "Sn", "Sn", "Sn", "Sn", "Hf", "Hf", "Hf", "Ba", "Ba", "Ba", "Sr", "Sr", "Sr", "Ba", "Ba", "Sr", "Sr", "Sr", "O", "O", "O", "O", "O", "O", "O", "O", "O", "O", "O", "O", "O", "O", "O", "O", "O", "O", "O", "O", "O", "O", "O", "O", "O", "O", "O", "O", "O", "O", "O", "O", "O", "O", "O", "O", "O", "O", "O", "Sn", "Sn", "Sn", "Sn", "Sn", "Sn", "Sn", "Sn", "Sn", "Sn", "Sn", "Sn", "Sn", "Sr", "Sr", "Sr", "Pb", "Pb", "Pb", "Sr", "Sr", "Sr", "Sr", "Pb", "Pb", "Pb"], "cell": [[5.813, 0.0, 0.0], [0.0, 5.813, 0.0], [0.000787, 0.001763, 48.697023]], "positions": [[1.396413, 1.549926, 48.46244], [1.367741, 1.548345, 7.985666], [1.379418, 1.530793, 16.211336], [4.307241, 1.409521, 8.225433], [4.323566, 1.431788, 16.500559], [1.602766, 4.487205, 48.525506], [1.506331, 4.404761, 8.219277], [1.482204, 4.385206, 16.394674], [4.445832, 4.265937, 8.459044], [4.42271, 4.282836, 16.682131], [0.209489, 0.131704, 2.069622], [0.141146, 0.20131, 10.283634], [0.200179, 0.14999, 18.514172], [2.614987, 2.847708, 2.055204], [2.70066, 2.771716, 10.272232], [2.632744, 2.836545, 18.505341], [1.376813, 1.5122, 4.352112], [1.35803, 1.54123, 12.570227], [1.347613, 1.573084, 20.824506], [4.339503, 1.424748, 4.042521], [4.314524, 1.400198, 12.327953], [4.273424, 1.360808, 20.43382], [1.466202, 4.380494, 4.201671], [1.499334, 4.414724, 12.339113], [1.579383, 4.498043, 20.757321], [4.427499, 4.290164, 3.886947], [4.455828, 4.273693, 12.096838], [4.525766, 4.227379, 20.294347], [5.646974, 5.638116, 6.16512], [5.672712, 5.613612, 14.383432], [3.130871, 3.021088, 6.17476], [3.113198, 3.043207, 14.394834], [3.259487, 2.918455, 22.600549], [-0.000697, 0.001097, 0.007665], [0.000286, 0.000641, 8.222355], [0.00333, -0.009968, 16.449267], [2.906786, 2.907141, 8.222355], [2.896043, 2.910346, 16.449754], [9.1e-05, -0.009801, 4.116566], [0.000429, 0.000961, 12.333533], [0.004352, 0.016632, 20.57187], [2.893712, 2.908691, 4.11654], [2.906929, 2.907461, 12.333533], [2.926974, 2.919505, 20.566797], [2.923682, 5.789016, 2.064549], [2.925756, 5.794498, 10.277822], [2.925898, 5.791018, 18.511983], [-2.5e-05, 2.842293, 2.100073], [0.028628, 2.877104, 10.277809], [0.002939, 2.847979, 18.473022], [2.891456, 0.017664, 6.17085], [2.888102, 0.020425, 14.389244], [5.789041, 2.935704, 6.169915], [5.78523, 2.937819, 14.389256], [5.824909, 3.031205, 22.566481], [1.312636, 1.586343, 24.248784], [1.358044, 1.550466, 32.320165], [1.354751, 1.552006, 40.340047], [4.184013, 1.27992, 24.835374], [4.22135, 1.319847, 32.942871], [4.216818, 1.314056, 40.964852], [4.287545, 1.380454, 0.177164], [1.611129, 4.518524, 24.317711], [1.593224, 4.496679, 32.345887], [1.595988, 4.497824, 40.375551], [4.504853, 4.212322, 24.898475], [4.45653, 4.26606, 32.968593], [4.460308, 4.261817, 40.995061], [4.492216, 4.242562, 0.307944], [0.410023, 0.043079, 26.611857], [0.419063, 0.047332, 34.650959], [0.417968, 0.063611, 42.670214], [2.513447, 2.966615, 26.610612], [2.509292, 2.971779, 34.650959], [2.50893, 2.960607, 42.672722], [1.347595, 1.556365, 28.950701], [1.358044, 1.550466, 36.981754], [1.341979, 1.567368, 45.015497], [4.202494, 1.301327, 28.328943], [4.22135, 1.319847, 36.359048], [4.201597, 1.30048, 44.415413], [1.597404, 4.499146, 28.911755], [1.593224, 4.496679, 36.956031], [1.624014, 4.525299, 44.953021], [4.464246, 4.254152, 28.293117], [4.45653, 4.26606, 36.333326], [4.480199, 4.241128, 44.352952], [5.429299, 5.684611, 22.594244], [5.397301, 5.761957, 30.633103], [5.39551, 5.769194, 38.66412], [5.454687, 5.755045, 46.672635], [3.302592, 2.84737, 30.633296], [3.30528, 2.844747, 38.66412], [3.299775, 2.902786, 46.680919], [0.008873, 0.006346, 24.599479], [0.000786, 0.001763, 32.644379], [0.000354, 0.000729, 40.666493], [2.888135, 2.903118, 24.599225], [2.907286, 2.908263, 32.644379], [2.90793, 2.905985, 40.668434], [2.933679, 2.918535, 0.014984], [-0.001871, 0.00371, 28.622324], [0.000786, 0.001763, 36.65754], [0.006257, -0.006177, 44.671411], [2.907787, 2.90236, 28.623214], [2.907286, 2.908263, 36.65754], [2.901112, 2.910104, 44.679471], [2.933274, 5.682735, 26.598341], [2.929716, 5.700599, 34.650959], [2.931291, 5.693909, 42.679052], [5.732415, 2.848547, 26.60503], [5.722478, 2.832469, 34.650959], [5.726852, 2.822551, 42.671527], [2.8856, 0.112971, 22.594745], [2.882425, 0.115211, 30.629833], [2.884856, 0.115927, 38.66412], [2.900886, 0.110585, 46.684997], [0.091914, 2.988512, 30.633634], [0.092094, 2.984057, 38.66412], [0.048821, 2.95373, 46.703594]]}}, "run_times": ["r²SCAN relaxation of a strained layer in the DFT code, 4 runs (20 atoms): 50 to 149 s each on 16 vCPUs (AMD EPYC, Intel Xeon).", "r²SCAN bands and permittivity of a strained layer in the DFT code, 2 runs (20 atoms): 97 to 118 s each on 16 vCPUs (AMD EPYC, Intel Xeon).", "r²SCAN, HSE06, dielectric-dependent hybrid and spin–orbit levels of a strained layer in the DFT code, 2 runs (20 atoms): 186 to 206 s each on 16 vCPUs (AMD EPYC, Intel Xeon).", "r²SCAN relaxation of the superlattice (120 atoms): 249 s on 16 vCPUs (Intel Xeon)."]}